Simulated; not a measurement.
{"formula": "Mn2MoGa", "space_group": "P4/mmm", "property": "relaxed structure and formation energy", "method": {"name": "r²SCAN", "program": "dft", "known_error": "On magnetic metals in our tests, it missed measured formation enthalpies by 0.08 eV per atom and volumes by 2% on average. Its competing phases and elements may have used any of our builds. Put on one zero, their energies agreed within 0.13 meV per atom in nine of ten, but about one magnetic run in fifty ended in another state."}, "notes": ["A learned potential took the relaxation's first steps, and DFT finished it. No distortion of lower symmetry was looked for, except any that an order of spins or orbitals brings, so the crystal may be unstable against one.", "The hull is built from a list of measured and predicted phases of these elements, in the same method. Most of those were relaxed by a learned potential and then loosely by DFT, which in a few left the potential's cell as it was.", "In our tests the cohesive energies of 22 transition metals missed by 0.4 eV per atom on average, and a compound carries its elements' errors in proportion.", "The states at the Fermi level are averaged over about 0.1 eV.", "r²SCAN can give a metal moments that are too large, or that the real one lacks, and can choose the wrong order.", "r²SCAN's large moments on Mn made several metals' volumes over 5% too large in our tests."], "values": {"formation_energy_eV_per_atom": -0.058, "energy_above_hull_meV_per_atom": 119, "cohesive_energy_eV_per_atom": 3.79, "band_gap_eV": 0.0, "states_at_fermi_level_per_eV_per_atom": 0.6, "unenhanced_sommerfeld_coefficient_mJ_per_K2_per_mol_of_atoms": 1.42, "density_g_per_cm3": 7.87, "volume_Å3_per_atom": 14.53, "magnetic_order": "ferrimagnetic", "kind_of_order_is_decided_in_this_method": true, "net_moment_μB_per_formula_unit": 5.53, "dimensions_of_bonding": 3, "is_polar": false, "nearest_neighbours_Å": {"Mn–Mo": 2.66, "Mn–Ga": 2.68}, "neighbours": {"Mn": "4 Mo at 2.66 Å, 4 Ga at 2.68 Å and 2 Mn at 2.86 and 2.94 Å", "Mo": "8 Mn at 2.66 Å, 2 Ga at 2.90 Å and 4 Mo at 3.16 Å", "Ga": "8 Mn at 2.68 Å, 2 Mo at 2.90 Å and 4 Ga at 3.16 Å"}, "lowest_mixture_of_other_formulas": [{"formula": "Mn3Ga", "space_group": "I4/mmm", "share_of_atoms": 0.667, "formation_energy_eV_per_atom": -0.172, "structure_is_from": "the Materials Project"}, {"formula": "Mo3Ga", "space_group": "Pm-3n", "share_of_atoms": 0.333, "formation_energy_eV_per_atom": -0.187, "structure_is_from": "the Materials Project"}], "energy_above_that_mixture_meV_per_atom": 119}, "structure": {"cell": {"a": 3.164, "c": 5.806}, "sites": [["Mn", "2g", 0, 0, 0.2464], ["Mo", "1c", 0.5, 0.5, 0], ["Ga", "1d", 0.5, 0.5, 0.5]], "relaxed_in": "r²SCAN", "before_relaxation": {"source": "a calculated one from the Alexandria database", "space_group": "P4/mmm", "cell": {"a": 3.014, "c": 5.708}, "sites": [["Mn", "2g", 0, 0, 0.2486], ["Mo", "1c", 0.5, 0.5, 0], ["Ga", "1d", 0.5, 0.5, 0.5]]}}, "notes_on_the_results": {"notes": ["The formation energy is relative to antiferromagnetic δ-Mn (lower in r²SCAN than its usual form), bcc Mo and α-Ga.", "Another structure of this formula, one built by analogy in space group Fm-3m, lies 11 meV per atom below the crystal. That structure has a formation energy of −0.069 eV per atom and 14.5 Å³ per atom, and is listed with 4 atoms in its primitive cell. On its own mesh of k-points, that structure's gap is zero in r²SCAN."]}, "run_times": {"relaxation_and_ground_state": ["The learned potential PET-OMat, first guess at the structure, which DFT may not use (4 atoms): 12 s on 4 vCPUs (AMD EPYC).", "r²SCAN single point, 2 runs (4 atoms, spin-polarised): 5 s (192 k-points) and 6 s (512 k-points, light settings) on 4 vCPUs (AMD EPYC).", "r²SCAN relaxation (4 atoms, 720 k-points, spin-polarised, 6 steps): 11 s on 4 vCPUs (AMD EPYC).", "r²SCAN relaxation, 9 runs (spin-polarised): from 6 s (8 atoms, 400 k-points, 7 steps) to 17 s (8 atoms, 784 k-points, 5 steps) on 16 vCPUs, summing to 92 s.", "r²SCAN single point, 15 runs (spin-polarised): from 4 s (8 atoms, 75 k-points) to 20 s (16 atoms, 128 k-points, light settings) on 4 vCPUs (AMD EPYC), summing to 1.9 min.", "r²SCAN single point, 3 runs (8 atoms, spin-polarised): from 7 s (784 k-points) to 37 s (792 k-points) on 16 vCPUs, summing to 55 s.", "r²SCAN single point with band energies (4 atoms, 3,888 k-points, bands at 333 k-points, spin-polarised): 10 s on 16 vCPUs (Intel Xeon).", "Together these used 52 vCPU-minutes."]}}